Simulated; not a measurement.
{"formula": "Ba2NiFe10Sn2O22", "space_group": "P-3m1", "property": "a calculation that gave no result", "of": {"calculation": "magnetocrystalline anisotropy", "settings": {"functional": "r2SCAN", "self-consistent": false}}, "method": {"name": "magnetocrystalline anisotropy, for the crystal as relaxed in r²SCAN+U (U = 2.4 eV on Ni and 2.5 eV on Fe)", "program": "dft"}, "notes": ["The remaining notes are on the crystal's structure and ground state.", "In our tests on oxides, the gap in r²SCAN with a U missed measured ones by 0.5 eV on average, and was about as often too wide as too narrow.", "r²SCAN+U can choose the wrong magnetic order, or give one to a crystal that really has none."], "caution": "The crystal's structure or ground state is in some doubt; see the notes after the results.", "structure": {"cell": {"a": 5.937, "c": 14.319}, "sites": [["Ba", "2d", "1/3", "2/3", 0.425], ["Ni", "1a", 0, 0, 0], ["Fe", "2c", 0, 0, 0.3751], ["Fe", "2d", "1/3", "2/3", 0.9534], ["Fe", "6i", 0.169, 0.831, 0.1704], ["Sn", "2d", "1/3", "2/3", 0.6802], ["O", "2c", 0, 0, 0.2408], ["O", "2d", "1/3", "2/3", 0.0879], ["O", "6i", 0.1584, 0.8416, 0.913], ["O", "6i", 0.1748, 0.8252, 0.5915], ["O", "6i", 0.4944, 0.5056, 0.2438]], "relaxed_in": "r²SCAN+U (U = 2.4 eV on Ni and 2.5 eV on Fe)", "starting_structure": "a calculated one from the Open Quantum Materials Database"}, "ground_state": {"method": "r²SCAN+U", "program": "dft", "energy_above_hull_meV_per_atom": 0, "magnetic_order": "ferrimagnetic", "kind_of_order_is_decided_in_this_method": false}, "notes_on_the_results": {"notes": ["The anisotropy is not settled, since the spins' response to spin–orbit coupling comes out unstable. An unstable response may be the method's fault, or the calculated collinear order may be no minimum.", "The remaining notes are on the crystal's structure and ground state.", "The magnetic order is undecided, since the lowest states are too close to rank with confidence."]}, "run_times": {"this_calculation": ["r²SCAN single point with force-theorem magnetic anisotropy, stopped by an error, 3 runs (37 atoms, 36 k-points, spin-polarised): 64 s to 2.7 min each on 16 vCPUs (AMD EPYC), summing to 5.2 min."]}}